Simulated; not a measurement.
{"formula": "La4NS3", "space_group": "Cmmm", "property": "electric field gradients and quadrupole couplings", "method": {"name": "r²SCAN", "program": "dft", "known_error": "In our tests on 74 crystals, 83 quadrupole couplings of various elements lay typically 10% from the measured ones, and within 25% four times in five, though small ones can be far off."}, "notes": ["The gradients are for atoms at rest. Vzz is the tensor's principal value of largest size. A coupling is the size of eQVzz/h, for the isotope's tabulated quadrupole moment Q (Stone, IAEA, INDC(NDS)-0833, 2021). A site's number counts its element's sites in the structure's order."], "caution": "Some of these results are doubtful; see the notes after them.", "structure": {"cell": {"a": 8.234, "b": 11.515, "c": 4.019}, "sites": [["La", "4g", 0.2804, 0, 0], ["La", "4j", 0, 0.2672, 0.5], ["N", "2c", 0.5, 0, 0.5], ["S", "2d", 0, 0, 0.5], ["S", "4e", 0.25, 0.25, 0]], "relaxed_in": "r²SCAN", "starting_structure": "a calculated one from the Alexandria database"}, "values": {"sites": {"La1": {"Vzz_1e21_V_per_m2": 0.24, "asymmetry": 0.86, "isotope": "139La", "quadrupole_coupling_size_MHz": 1.21, "highest_NQR_line_MHz": 0.238}, "La2": {"Vzz_1e21_V_per_m2": -0.43, "asymmetry": 0.09, "isotope": "139La", "quadrupole_coupling_size_MHz": 2.13, "highest_NQR_line_MHz": 0.456}, "N": {"Vzz_1e21_V_per_m2": 0.23, "asymmetry": 0.44, "Vzz_axis": "along a", "isotope": "14N", "quadrupole_coupling_size_MHz": 0.113, "highest_NQR_line_MHz": 0.097}, "S1": {"Vzz_1e21_V_per_m2": -0.62, "asymmetry": 0.61, "isotope": "33S", "quadrupole_coupling_size_MHz": 1.03, "highest_NQR_line_MHz": 0.548}, "S2": {"Vzz_1e21_V_per_m2": -0.35, "asymmetry": 0.48, "isotope": "33S", "quadrupole_coupling_size_MHz": 0.589, "highest_NQR_line_MHz": 0.305}}}, "ground_state": {"method": "r²SCAN", "program": "dft", "energy_above_hull_meV_per_atom": 35, "magnetic_order": "none"}, "notes_on_the_results": {"notes": ["By Löwdin's projections, N's p orbital along the axis of Vzz holds 1.38 electrons, and the two across it 1.37 each on average. These counts move charge from anions to cations, so they compare only between sites with like neighbours, and to about 0.03 electron. In our tests an imbalance of under 0.2 electron followed the gradient poorly.", "At La1, La2, S1 and S2, a coarser mesh of k-points may change the gradient by up to a quarter, or by 0.04 × 10²¹ V/m² where it is small.", "Where the asymmetry is near 1, Vzz's sign and axis say little."]}, "run_times": {"this_property": ["r²SCAN single point with electric field gradients, 2 runs (8 atoms): 11 s (960 k-points) and 17 s (2,000 k-points) on 16 vCPUs (AMD EPYC).", "r²SCAN single point (8 atoms, 432 k-points): 24 s on 4 vCPUs (AMD EPYC).", "Together these used 9.1 vCPU-minutes."]}}